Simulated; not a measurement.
{"formula": "Ba2ThMg2Bi4", "space_group": "C2/m", "property": "relaxed structure and formation energy", "method": {"name": "r²SCAN+rVV10", "program": "our DFT code"}, "notes": ["A learned potential took the relaxation's first steps, and DFT finished it. No distortion of lower symmetry was looked for, except any that an order of spins or orbitals brings, so the crystal may be unstable against one.", "The values with spin–orbit coupling rest on a further run, with no atom moved. All the others leave it out. In our tests on ThN and ThTe, the coupling raised the formation energy by 0.01 eV per atom in our DFT code, but by 0.06 and 0.03 in VASP.", "The hull is built from a list of measured and predicted phases of these elements, in the same method. Most of those were relaxed by a learned potential and then loosely by DFT, which in a few left the potential's cell as it was.", "In our tests the cohesive energies of Th to Cm missed by up to 1 eV per atom.", "Without spin–orbit coupling, which lowers free atoms of Tl, Pb, Bi and Po, the cohesive energy is too high.", "A label such as Bi1 counts that element's sites, in the structure's order.", "The formation energy is relative to bcc Ba, fcc Th, hcp Mg and rhombohedral Bi.", "Our list of phases has no other structure of this formula, so none was compared.", "Thorium has no stable isotope, so this crystal is radioactive.", "Its two gaps alone don't show whether spin–orbit coupling has inverted the bands.", "Without spin–orbit coupling, the gap in r²SCAN+rVV10 of a compound of Pb, Bi or Po can be far wider than the real one, as it is in PbTe and Bi₂Te₃.", "With spin–orbit coupling a gap in r²SCAN+rVV10 is usually too narrow, unless the bands are inverted, so it needn't be nearer the real one than the gap without."], "caution": "Some of these results are doubtful; see the notes after them.", "values": {"formation_energy_eV_per_atom": -0.893, "energy_above_hull_meV_per_atom": 13, "cohesive_energy_eV_per_atom": 3.63, "band_gap_eV": 0.21, "gap_is_direct": false, "least_direct_gap_eV": 0.38, "density_g_per_cm3": 7.33, "volume_Å3_per_atom": 35.03, "magnetic_order": "none", "formation_energy_with_spin_orbit_eV_per_atom": -0.877, "band_gap_with_spin_orbit_eV": 0.05, "least_direct_gap_with_spin_orbit_eV": 0.15, "dimensions_of_bonding": 3, "is_polar": false, "nearest_neighbours_Å": {"Mg–Bi": 2.89, "Th–Bi": 3.24, "Ba–Bi": 3.64}, "neighbours": {"Ba": "7 Bi at 3.64 to 3.72 Å", "Th": "6 Bi (4 at 3.24 and 2 at 3.34 Å) and 4 Mg at 3.85 Å", "Mg": "4 Bi (1 at 2.89, 2 at 2.92 and 1 at 3.01 Å), 2 Mg at 3.36 Å and 2 Th at 3.85 Å", "Bi1": "3 Mg (2 at 2.92 and 1 at 3.01 Å), 1 Th at 3.34 Å and 3 Ba (2 at 3.64 and 1 at 3.66 Å)", "Bi2": "1 Mg at 2.89 Å, 2 Th at 3.24 Å and 4 Ba (2 at 3.71 and 2 at 3.72 Å)"}, "shortest_distances_of_other_pairs_Å": {"Bi–Bi": 3.96}, "lowest_mixture_of_other_formulas": [{"formula": "BaMg2Bi2", "space_group": "P-3m1", "share_of_atoms": 0.556, "formation_energy_eV_per_atom": -0.792, "structure_is_from": "the Materials Project"}, {"formula": "BaThBi2", "space_group": "R-3m", "share_of_atoms": 0.444, "formation_energy_eV_per_atom": -1.048, "structure_is_from": "Alexandria"}], "energy_above_that_mixture_meV_per_atom": 13}, "structure": {"cell": {"a": 17.03, "b": 4.68, "c": 8.415, "beta": 109.92}, "sites": [["Ba", "4i", 0.1303, 0, 0.5684], ["Th", "2a", 0, 0, 0], ["Mg", "4i", 0.3225, 0, 0.0098], ["Bi", "4i", 0.2054, 0, 0.2091], ["Bi", "4i", 0.4886, 0, 0.2577]], "relaxed_in": "r²SCAN+rVV10", "before_relaxation": {"source": "a calculated one from the Alexandria database", "space_group": "C2/m", "cell": {"a": 17.15, "b": 4.745, "c": 8.482, "beta": 109.59}, "sites": [["Ba", "4i", 0.1309, 0, 0.5749], ["Th", "2a", 0, 0, 0], ["Mg", "4i", 0.324, 0, 0.0105], ["Bi", "4i", 0.204, 0, 0.2091], ["Bi", "4i", 0.4915, 0, 0.2587]]}}, "notes_on_the_results": {"notes": ["With a gap as narrow as this crystal's, r²SCAN+rVV10 can put the wrong valley lowest, as it does in Ge.", "No moments survive from a start with parallel spins.", "The band gap is indirect, from a point near k = (0, 0.17, 0) to the zone-boundary point k = (1, 0, 0). The least direct gap lies at the zone-boundary point k = (1, 0, 0). Here k is in the reciprocal axes of the conventional cell."], "on_the_method": {"known_error": "On compounds with a large volume per atom in our tests, it missed measured formation enthalpies by 0.06 eV per atom and volumes by 1.7% on average. Its competing phases and elements may have used any of our builds. Put on one zero, their energies agreed within 0.13 meV per atom in nine of ten, but about one magnetic run in fifty ended in another state."}}, "run_times": {"relaxation_and_ground_state": ["The learned potential PET-MAD, first guess at the structure, which DFT may not use (9 atoms): 10 s on 4 vCPUs (AMD EPYC).", "Our DFT code, r²SCAN+rVV10 single point, 5 runs (9 atoms): from 7 s (48 k-points) to 16 s (128 k-points) on 4 vCPUs, summing to 53 s.", "Our DFT code, r²SCAN+rVV10 relaxation, 2 runs (9 atoms): 8 s (135 k-points, 2 steps) and 13 s (72 k-points, 6 steps) on 16 vCPUs (Intel Xeon).", "Our DFT code, r²SCAN+rVV10 single point with band energies, 2 runs (9 atoms, 80 k-points): 8 s (bands at 28 k-points) and 12 s (bands at 143 k-points) on 16 vCPUs.", "Our DFT code, r²SCAN+rVV10+SOC single point with band energies, 2 runs (9 atoms, 48 k-points): 18 s (bands at 10 k-points) and 30 s (with a search for the band edges over many further k-points) on 16 vCPUs (Intel Xeon).", "Together these used 28 vCPU-minutes."]}}